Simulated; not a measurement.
{"formula": "Ca3Ga4O9", "space_group": "Cmm2", "property": "Bader charges", "method": {"name": "r²SCAN, with Bader's analysis of the density", "program": "our DFT code", "known_error": "In our tests on over 100 crystals, our DFT code's and VASP's mean charges of an element differed by 0.01 e in the median, and by about 0.3 e at most, in perchlorates, where our DFT code's match a calculation with all the electrons."}, "notes": ["Sites are numbered by element in the order of the structure's list, and are given only where an element's atoms differ by 0.05 e or more.", "A Bader charge is not an oxidation state: in a salt it's usually smaller, and in an alloy it also counts how the atoms share the space.", "Our own script averages the atoms' charges, and gives any maximum of the density on a bond between two like atoms of a non-metal or metalloid to those atoms.", "The remaining notes are on the crystal's structure and ground state.", "The gap in r²SCAN is typically 20 to 30% too narrow, by our tests."], "values": {"mean_charges_e": {"Ca": 1.62, "Ga": 1.88, "O": -1.38}, "charges_of_unlike_sites_e": {"Ca1": 1.6, "Ca2": 1.65, "Ca3": 1.64, "Ca4": 1.6}, "mean_basin_volumes_Å3": {"Ca": 12.4, "Ga": 8.9, "O": 15.6}}, "structure": {"cell": {"a": 14.347, "b": 16.776, "c": 5.308}, "sites": [["Ca", "2a", 0, 0, 0], ["Ca", "4d", 0.2401, 0, 0.0519], ["Ca", "4e", 0, 0.4022, 0.0957], ["Ca", "8f", 0.1295, 0.2097, 0.0382], ["Ga", "4d", 0.3878, 0, 0.612], ["Ga", "4e", 0, 0.2624, 0.5321], ["Ga", "8f", 0.1088, 0.0941, 0.5149], ["Ga", "8f", 0.2005, 0.3346, 0.565], ["O", "2b", 0, 0.5, 0.7801], ["O", "4c", 0.25, 0.25, 0.7611], ["O", "4d", 0.1021, 0, 0.343], ["O", "4d", 0.3914, 0, 0.2727], ["O", "4e", 0, 0.1543, 0.4039], ["O", "4e", 0, 0.2718, 0.8691], ["O", "8f", 0.1006, 0.3048, 0.3646], ["O", "8f", 0.1133, 0.0899, 0.8506], ["O", "8f", 0.1697, 0.4149, 0.7782], ["O", "8f", 0.207, 0.1393, 0.3413]], "relaxed_in": "r²SCAN", "starting_structure": "a measured one from the Crystallography Open Database"}, "ground_state": {"method": "r²SCAN", "program": "our DFT code", "energy_above_hull_meV_per_atom": 0, "magnetic_order": "none"}, "run_times": {"this_property": ["Our DFT code, r²SCAN single point with Bader charges (48 atoms, 72 k-points): 71 s on 16 vCPUs (AMD EPYC)."]}}